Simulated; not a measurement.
{"formula": "Ag4ScF7", "space_group": "C2/m", "property": "orbital make-up of the electronic states", "method": {"name": "r²SCAN, with Löwdin's projections of the states", "program": "our DFT code", "known_error": "In our tests on 61 crystals, our DFT code and VASP agreed within 0.05 eV on a centre and 1 point on a share nine times in ten, but another choice of orbitals often changes a share by 10 to 60% of itself, and typically moves a centre by 0.1 eV, or by 0.3 for an early metal's d and 0.7 for a metal's p."}, "notes": ["Our DFT code projects the states on free atoms' orbitals, made orthogonal by Löwdin's method, and our own script averages over energy, so counts and shares are approximate.", "A shell's centre is the mean energy of the middle 80% of its filled states, over all its element's atoms, and its marks are the means around their 10% and 90% points. Its count includes its share of the bonds, so a formally empty shell has one too.", "What a shell has below the lowest energy that is counted, as in the 2s bands of N, O and F, is left out, so its count can be short.", "Energies are from the valence-band top, and states are counted down to −12 eV. A shell may have gaps between its marks, so its centre is a mean and needn't be a level. Weight in a distant band can pull a mark far out, and the centre too.", "The shares of the highest filled and the lowest empty state are means over any states that are degenerate with them. Those within 0.3 eV can differ, since a flatter band nearby can outweigh that state.", "The d shell of Sc is wide enough to take in part of the neighbours' states, so its weight in the filled states can be too high.", "The remaining notes are on the crystal's structure and ground state.", "r²SCAN puts Cu's and Ag's filled d levels too high, so such a compound's gap is typically 1 to 2 eV too narrow, and can close."], "caution": "Some of these results are doubtful; see the notes after them.", "structure": {"cell": {"a": 16.534, "b": 4.028, "c": 5.506, "beta": 103.06}, "sites": [["Ag", "4i", 0.2891, 0, 0.7801], ["Ag", "4i", 0.4099, 0, 0.4625], ["Sc", "2a", 0, 0, 0], ["F", "2b", 0, 0.5, 0], ["F", "4i", 0.0672, 0, 0.7418], ["F", "4i", 0.1047, 0, 0.2695], ["F", "4i", 0.2742, 0, 0.2295]], "relaxed_in": "r²SCAN", "starting_structure": "a calculated one from the Alexandria database"}, "values": {"filled_shells": {"Ag 4d": {"electrons_per_atom": 9.9, "centre_eV": -1.34, "lower_mark_eV": -3.2, "upper_mark_eV": -0.4}, "Sc 3d": {"electrons_per_atom": 1.0, "centre_eV": -5.05, "lower_mark_eV": -6.1, "upper_mark_eV": -3.1}, "F 2p": {"electrons_per_atom": 5.7, "centre_eV": -4.09, "lower_mark_eV": -5.4, "upper_mark_eV": -1.9}}, "shares_within_0.3_eV_of_the_valence_band_top_percent": {"Ag 4d": 73, "F 2p": 25, "the rest": 2}, "shares_within_0.3_eV_of_the_conduction_band_bottom_percent": {"Ag 4d": 9, "F 2p": 5, "the rest": 86}, "shares_of_the_highest_filled_state_percent": {"Ag 4d": 71, "F 2p": 28, "the rest": 1}, "shares_of_the_lowest_empty_state_percent": {"Ag 4d": 10, "F 2p": 3, "the rest": 86}}, "ground_state": {"method": "r²SCAN", "program": "our DFT code", "energy_above_hull_meV_per_atom": 60, "magnetic_order": "none"}, "notes_on_the_results": {"notes": ["The rest of the states lies in shells that aren't named, such as most elements' outer s, or in no orbital, as between the atoms. At the conduction-band bottom it is so large that the named shells are a poor description. Most metals' empty p shells aren't projected on, so their neighbours' counts and shares take in part of that weight.", "The remaining notes are on the crystal's structure and ground state.", "The crystal's relaxation moved far from the starting structure."]}, "run_times": {"this_property": ["Our DFT code, r²SCAN single point with density of states (12 atoms, 245 k-points, 2,156-point k-mesh for the density of states): 34 s on 16 vCPUs (AMD EPYC)."]}}